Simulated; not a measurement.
{"reaction": "GeF2(OH)2 → GeF(OH)2 + F", "what": "Loss of F from difluorodihydroxygermane as a radical, in the gas", "ligands": {"OH": "hydroxo"}, "about": "Each species is calculated as one uncharged molecule in vacuum, in its lowest form found, whatever its form in a real solid, liquid or vapour. Molecules are chosen to fill series, and some have never been made.", "series": ["Loss of F from MF2(OH)2 as a radical, in the gas", "Loss of X from Ge(OH)2X2 as a radical, in the gas", "Loss of F from GeF2Z2 as a radical, in the gas", "Loss of F from GeFₙ(OH)₄₋ₙ as a radical, in the gas"], "method": {"program": "The DFT code, in Gaussian basis sets, with all electrons and scalar relativity (X2C).", "structures": "Shapes, conformers and spins were searched with the learned potential OrbMol-v2. The lowest few of each spin were then relaxed in PBE0-D3(BJ), which also gave the harmonic vibrations. That used x2c-TZVPPall on C and H, and the energies' basis on other atoms.", "energies": "Single points on those structures, each with a search for lower electronic states, in x2c-TZVPPall (quadruple zeta from K on) with added diffuse functions, and with no counterpoise correction. Open shells are unrestricted, and so is a singlet where that lowers it. Each species has the spin that is lowest in ωB97M-V, which is the main method. ωB97M(2) is a double hybrid.", "CCSD(T)": "On restricted Hartree–Fock orbitals, in x2c-TZVPPall, plus MP2's change on going to x2c-QZVPPall with added diffuse functions. Hf to Hg instead have cc-pwCVTZ-PP and cc-pwCVQZ-PP, with core potentials. The valence is correlated, with any shells just under it, and the rest is frozen. It isn't extrapolated to a complete basis.", "thermal_terms": "An ideal gas at 1 bar, of rigid rotors with PBE0-D3(BJ)'s unscaled harmonic vibrations. The entropy of modes under about 100 cm⁻¹ is damped by Grimme's formula. Only one conformer counts, so entropies and free energies of floppy molecules are rough. All the methods share these terms, and the spin–orbit shift.", "charges_and_bond_orders": "Intrinsic charges and spin populations come from the DFT code's own form of intrinsic atomic orbitals, and bond orders are Wiberg–Mayer indices in similar orbitals.", "spin_orbit_coupling": "Only degenerate radicals' first-order lowering is counted, from their PBE0 orbitals, or for a free atom from the DFT code's built-in PBE atom."}, "check_against_measurements": "On 36 measured main-group bond enthalpies (nearly all to H, halogens or alkyls, and none of them to Ga or In), ωB97M-V is off by a mean of 10 kJ/mol (3.1%), and passes the marks that were set beforehand. Its changes between like molecules are 18% off, and 40 of the 40 clear ones have the right sign. The other methods' mean errors are PBE0-D3(BJ) 4.7% on 39, r²SCAN-D4 5.4% on 39, ωB97M(2) 3.3%, CCSD(T) 3.3% on 38. Cases that the two ωB97M functionals were probably fitted to don't count for those.", "check_of_the_search": "Of 139 random reactions that were searched again, with 2.5 times the effort and other random starts, 0 of 263 species and 2 of 32 saddles came out over 4 kJ/mol lower. The largest fall in a barrier was 41 kJ/mol (13%). The reaction enthalpies moved by a mean of 0.1 kJ/mol (0.04%). That leaves out 1 whose repeat hadn't ended.", "products_less_reactants": {"enthalpy_at_298_K_kJ_per_mol": {"ωB97M-V": 522.4, "PBE0-D3(BJ)": 510.9, "r²SCAN-D4": 515.8, "ωB97M(2)": 529.7, "CCSD(T)": 537.3}, "agreement": "The 5 values agree on its sign. They span 26 kJ/mol, or 5% of ωB97M-V's.", "its_parts_kJ_per_mol": {"ωB97M-V electronic energy": 529.5, "spin–orbit shift": -1.7, "PBE0-D3(BJ) zero-point energy": -9.4, "heating to 298 K": 4.0}, "PBE0-D3(BJ)_entropy_at_298_K_J_per_mol_K": 144, "ωB97M-V_Gibbs_energy_at_1_bar_kJ_per_mol": {"298 K": 480, "500 K": 451, "700 K": 422}, "D3(BJ)_dispersion's_part_of_PBE0's_value_kJ_per_mol": 1.7}, "the_broken_bond_in_PBE0-D3(BJ)": {"ligand": "F", "distances_Å": {"Ge–F": 1.711}, "bond_order": 0.66, "relaxed_force_constant_N_per_m": 468, "ligand's_intrinsic_charge_e": -0.54, "ligand's_Bader_charge_e": -0.72, "electronic_energy_to_part_the_unrelaxed_fragments_kJ_per_mol": 528, "their_relaxation_afterwards_kJ_per_mol": {"the rest": -11, "the ligand": 0}}, "ceilings_on_the_rate": {"method": "A rough ceiling, as no path was searched: the equilibrium constant, times the rate at which the two products would rejoin if every collision of hard spheres 5 Å across did so, and at most kT/h. A barrier to rejoining, a change of spin or the need to line up makes the real rate lower, perhaps by powers of ten. It's the forward rate alone, in the high-pressure limit, so a small molecule at a reactor's pressure can be far slower, and a surface far faster. The rates aren't checked against measurements, and an error of 10 kJ/mol changes one 8-fold at 300 °C. The methods share their entropies, whose error can be tenfold too, and isn't in the spread.", "200 °C": {"log10_of_the_rate_per_s": {"ωB97M-V": -40.2, "PBE0-D3(BJ)": -38.9, "r²SCAN-D4": -39.5, "ωB97M(2)": -41.0, "CCSD(T)": -41.8}, "spread_across_methods_in_powers_of_ten": 2.9, "in_ωB97M-V": {"set_by": "the products' parting", "ΔH_kJ_per_mol": 523, "log10_of_the_prefactor_of_exp(−ΔH/RT)_per_s": 17.6}}, "300 °C": {"log10_of_the_rate_per_s": {"ωB97M-V": -30.2, "PBE0-D3(BJ)": -29.1, "r²SCAN-D4": -29.6, "ωB97M(2)": -30.8, "CCSD(T)": -31.5}, "spread_across_methods_in_powers_of_ten": 2.4, "in_ωB97M-V": {"set_by": "the products' parting", "ΔH_kJ_per_mol": 523, "log10_of_the_prefactor_of_exp(−ΔH/RT)_per_s": 17.5}}, "400 °C": {"log10_of_the_rate_per_s": {"ωB97M-V": -23.1, "PBE0-D3(BJ)": -22.2, "r²SCAN-D4": -22.6, "ωB97M(2)": -23.7, "CCSD(T)": -24.3}, "spread_across_methods_in_powers_of_ten": 2.1, "in_ωB97M-V": {"set_by": "the products' parting", "ΔH_kJ_per_mol": 523, "log10_of_the_prefactor_of_exp(−ΔH/RT)_per_s": 17.5}}}, "species": [{"species": "GeF2(OH)2", "name": "difluorodihydroxygermane", "formula": "H2F2GeO2", "spin": "singlet", "starts_relaxed": {"by the learned potential": 32, "by DFT, until clearly higher": 5}, "in_PBE0-D3(BJ)": {"bonds_to_the_centre": [{"ligand": "F", "count": 2, "distances_Å": {"Ge–F": 1.71}, "bond_order": 0.66, "relaxed_force_constant_N_per_m": 469, "ligand's_intrinsic_charge_e": -0.54}, {"ligand": "OH", "count": 2, "distances_Å": {"Ge–O": 1.727}, "bond_order": 0.86, "relaxed_force_constant_N_per_m": 470, "ligand's_intrinsic_charge_e": -0.39}], "angles_degrees": {"F–Ge–F": [104], "F–Ge–O": [109, 110, 112], "O–Ge–O": [109]}, "centre's_charge_e": {"intrinsic": 1.86, "Bader": 2.61}, "dipole_moment_D": 0.04, "highest_filled_level_eV": -10.29, "orbital_gap_eV": 8.97, "zero_point_energy_kJ_per_mol": 85.1, "entropy_at_298_K_J_per_mol_K": 346, "strongest_harmonic_infrared_bands_[cm⁻¹,km/mol]": [[169, 162], [264, 139], [793, 149], [965, 133], [3896, 227]], "atoms_Å": "Ge 0.000 0.000 0.000; F -0.725 -1.413 -0.634; F -1.247 1.170 -0.043; O 1.334 0.542 -0.954; H 1.066 1.117 -1.674; O 0.559 -0.311 1.604; H 0.035 -0.975 2.059"}}, {"species": "GeF(OH)2", "name": "fluorodihydroxogermanium", "formula": "H2FGeO2", "spin": "doublet", "⟨S²⟩_in_ωB97M-V": 0.754, "starts_relaxed": {"by the learned potential": 32, "by DFT, until clearly higher": 4}, "in_PBE0-D3(BJ)": {"bonds_to_the_centre": [{"ligand": "F", "count": 1, "distances_Å": {"Ge–F": 1.747}, "bond_order": 0.67, "relaxed_force_constant_N_per_m": 381, "ligand's_intrinsic_charge_e": -0.55}, {"ligand": "OH", "count": 2, "distances_Å": {"Ge–O": 1.762}, "bond_order": 0.91, "relaxed_force_constant_N_per_m": 372, "ligand's_intrinsic_charge_e": -0.38}], "angles_degrees": {"F–Ge–O": [108, 109], "O–Ge–O": [103]}, "centre's_charge_e": {"intrinsic": 1.31, "Bader": 1.87}, "centre's_intrinsic_spin_population": 0.63, "dipole_moment_D": 1.82, "highest_filled_level_eV": -7.28, "orbital_gap_eV": 3.46, "zero_point_energy_kJ_per_mol": 75.8, "entropy_at_298_K_J_per_mol_K": 331, "strongest_harmonic_infrared_bands_[cm⁻¹,km/mol]": [[264, 175], [654, 81], [709, 150], [932, 126], [3887, 218]], "atoms_Å": "Ge 0.000 0.000 0.000; F 1.510 0.529 -0.702; O 0.156 0.066 1.753; H 0.944 -0.385 2.067; O -1.231 1.215 -0.335; H -1.315 1.406 -1.272"}}, {"species": "F", "name": "fluorine atom", "formula": "F", "smiles": "[F]", "spin": "doublet", "⟨S²⟩_in_ωB97M-V": 0.752}], "run_times": ["search over shapes, conformers and spins, with the learned potential OrbMol-v2, 2 runs (6 to 7 atoms): 30 to 34 s each on 4 vCPUs (AMD EPYC).", "PBE0-D3(BJ) relaxations and vibrations, in the DFT code, 3 runs (1 to 7 atoms): 4 to 284 s each on 4 vCPUs (AMD EPYC).", "single points in four functionals, with PBE0's charges and bond orders, in the DFT code, 3 runs (1 to 7 atoms): 3 to 49 s each on 4 vCPUs (AMD EPYC).", "CCSD(T) in a triple-zeta basis, and MP2 in a quadruple-zeta one, in the DFT code, 2 runs (6 to 7 atoms): 30 to 46 s each on 8 vCPUs (AMD EPYC).", "CCSD(T) in a triple-zeta basis, and MP2 in a quadruple-zeta one, in the DFT code (1 atoms): 4 s on 4 vCPUs (AMD EPYC).", "PBE0-D3(BJ) single points of the two unrelaxed fragments, in the DFT code (6 atoms): 5 s on 4 vCPUs (AMD EPYC)."]}